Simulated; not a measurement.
{"formula": "La2ZnRhO6", "space_group": "P2_1/c", "property": "electric field gradients and quadrupole couplings", "method": {"name": "r²SCAN", "program": "dft", "known_error": "In our tests on 74 crystals, none a known magnet or with a U, 83 quadrupole couplings lay typically 10% from the measured ones, but small ones can be far off, and in four salts with nearly degenerate d orbitals Fe's Mössbauer splittings were mostly 1.6 to 3 times too large."}, "notes": ["The gradients are for atoms at rest. Vzz is the tensor's principal value of largest size. A coupling is the size of eQVzz/h, for the isotope's tabulated quadrupole moment Q (Stone, IAEA, INDC(NDS)-0833, 2021). A site's number counts its element's sites in the structure's order.", "The gradients are those of the magnetic state, whose order, uneven filling of the orbitals or slight distortion can give a site a gradient or an asymmetry that the structure's symmetry forbids. Where it makes a site's atoms differ, the largest is given. An NQR line leaves out the hyperfine field of that order, which would split it.", "The remaining notes are on the crystal's structure and ground state.", "r²SCAN can choose the wrong magnetic order, or give one to a crystal that really has none."], "caution": "The crystal's structure or ground state is in some doubt; see the notes after the results.", "values": {"sites": {"La": {"Vzz_1e21_V_per_m2": -10.0, "asymmetry": 0.61, "Vzz_axis": "at 38° to its shortest bond (to O)", "isotope": "139La", "quadrupole_coupling_size_MHz": 49.8, "highest_NQR_line_MHz": 10.3}, "Zn": {"Vzz_1e21_V_per_m2": 1.43, "asymmetry": 0.74, "isotope": "67Zn", "quadrupole_coupling_size_MHz": 4.23, "highest_NQR_line_MHz": 1.17}, "Rh": {"Vzz_1e21_V_per_m2": -16.5, "asymmetry": 0.1}, "O1": {"Vzz_1e21_V_per_m2": 9.57, "asymmetry": 0.12, "isotope": "17O", "quadrupole_coupling_size_MHz": 5.93, "highest_NQR_line_MHz": 1.77}, "O2": {"Vzz_1e21_V_per_m2": 8.55, "asymmetry": 0.44, "isotope": "17O", "quadrupole_coupling_size_MHz": 5.29, "highest_NQR_line_MHz": 1.53}, "O3": {"Vzz_1e21_V_per_m2": 8.49, "asymmetry": 0.4, "isotope": "17O", "quadrupole_coupling_size_MHz": 5.26, "highest_NQR_line_MHz": 1.53}}}, "structure": {"cell": {"a": 5.586, "b": 5.672, "c": 9.612, "beta": 125.11}, "sites": [["La", "4e", 0.2369, 0.0472, 0.7486], ["Zn", "2a", 0, 0, 0], ["Rh", "2d", 0.5, 0, 0.5], ["O", "4e", 0.1604, 0.2066, 0.4527], ["O", "4e", 0.2572, 0.7152, 0.4559], ["O", "4e", 0.3394, 0.0187, 0.2549]], "relaxed_in": "r²SCAN", "starting_structure": "a measured one from the Crystallography Open Database"}, "ground_state": {"method": "r²SCAN", "program": "dft", "energy_above_hull_meV_per_atom": 0, "magnetic_order": "ferromagnetic", "kind_of_order_is_decided_in_this_method": false}, "notes_on_the_results": {"notes": ["The remaining notes are on the crystal's structure and ground state.", "The magnetic order is undecided, since the lowest states are too close to rank with confidence.", "The gap depends on the order: in r²SCAN and on the same k-points, another state, with opposed spins and no net moment, has a gap of 0.30 eV.", "Without a U, the gap in r²SCAN of a compound with moments on an open d shell can be several times too narrow.", "The ground state leaves out spin–orbit coupling, which is strong on Rh, and can change or remove the moments, and with them the order and any gap."]}, "run_times": {"this_property": ["r²SCAN single point with electric field gradients, 2 runs (20 atoms, spin-polarised): 93 s (350 k-points) and 3.2 min (768 k-points) on 16 vCPUs (AMD EPYC)."]}}